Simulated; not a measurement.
{"formula": "Tl2Pb3Br8", "space_group": "C2/m", "property": "relaxed structure and formation energy", "method": {"name": "r²SCAN+rVV10", "program": "dft"}, "notes": ["A learned potential took the relaxation's first steps, and DFT finished it. No distortion of lower symmetry was looked for, except any that an order of spins or orbitals brings, so the crystal may be unstable against one.", "The values with spin–orbit coupling rest on a further run, with no atom moved. All the others leave it out. In our tests on four compounds of Pb, formation energies lay 0.12 eV per atom below measured enthalpies on average without the coupling, and 0.03 below with it.", "The hull is built from a list of measured and predicted phases of these elements, in the same method. Most of those were relaxed by a learned potential and then loosely by DFT, which in a few left the potential's cell as it was.", "Without spin–orbit coupling, which lowers free atoms of Tl, Pb, Bi and Po, the cohesive energy is too high.", "A label such as Pb1 counts that element's sites, in the structure's order.", "The formation energy is relative to hcp Tl, fcc Pb and solid Br₂.", "Our list of phases has no other structure of this formula, so none was compared.", "Without spin–orbit coupling, the gap in r²SCAN+rVV10 of a halide of Tl or Pb is typically about 10% too narrow.", "With spin–orbit coupling a gap in r²SCAN+rVV10 is usually too narrow, so it needn't be nearer the real one than the gap without."], "values": {"formation_energy_eV_per_atom": -0.975, "energy_above_hull_meV_per_atom": 69, "cohesive_energy_eV_per_atom": 2.97, "band_gap_eV": 2.97, "gap_is_direct": false, "least_direct_gap_eV": 3.09, "density_g_per_cm3": 5.51, "volume_Å3_per_atom": 38.68, "magnetic_order": "none", "formation_energy_with_spin_orbit_eV_per_atom": -0.884, "band_gap_with_spin_orbit_eV": 2.57, "least_direct_gap_with_spin_orbit_eV": 2.6, "dimensions_of_bonding": 3, "is_polar": false, "nearest_neighbours_Å": {"Pb–Br": 2.95, "Tl–Br": 3.24}, "neighbours": {"Tl": "6 Br at 3.24 to 3.38 Å [TlBr₆ trigonal prism]", "Pb1": "6 Br (4 at 3.01 and 2 at 3.04 Å) [PbBr₆ octahedron]", "Pb2": "6 Br (2 at 2.95, 2 at 3.03 and 2 at 3.14 Å) [PbBr₆ octahedron, angles 86 to 96°]", "Br1": "3 Pb (1 at 3.04 and 2 at 3.14 Å) and 1 Tl at 3.38 Å", "Br2": "2 Pb at 2.95 Å (90° apart) and 1 Tl at 3.27 Å", "Br3": "2 Pb at 3.01 and 3.03 Å and 2 Tl at 3.24 and 3.36 Å"}, "lowest_mixture_of_other_formulas": [{"formula": "TlPb2Br5", "space_group": "P2_1/c", "share_of_atoms": 0.862, "formation_energy_eV_per_atom": -1.051, "structure_is_from": "the Materials Project"}, {"formula": "Tl3PbBr5", "space_group": "P2_12_12_1", "share_of_atoms": 0.139, "formation_energy_eV_per_atom": -1.0, "structure_is_from": "the Materials Project"}], "energy_above_that_mixture_meV_per_atom": 69}, "structure": {"cell": {"a": 16.025, "b": 8.699, "c": 7.602, "beta": 108.37}, "sites": [["Tl", "4i", 0.2626, 0, 0.8338], ["Pb", "2a", 0, 0, 0], ["Pb", "4h", 0, 0.2594, 0.5], ["Br", "4i", 0.1146, 0, 0.4033], ["Br", "4i", 0.3807, 0, 0.5533], ["Br", "8j", 0.1125, 0.2423, 0.9024]], "relaxed_in": "r²SCAN+rVV10", "before_relaxation": {"source": "a calculated one from the Open Quantum Materials Database", "space_group": "C2/m", "cell": {"a": 16.297, "b": 8.956, "c": 7.695, "beta": 109.03}, "sites": [["Tl", "4i", 0.2689, 0, 0.8399], ["Pb", "2a", 0, 0, 0], ["Pb", "4h", 0, 0.2606, 0.5], ["Br", "4i", 0.1097, 0, 0.4074], ["Br", "4i", 0.3842, 0, 0.5563], ["Br", "8j", 0.1134, 0.2329, 0.9018]]}}, "notes_on_the_results": {"notes": ["Through its 6 Br, Tl shares edges with 2 Tl and 3 Pb, and corners with 7 Pb. Through its 6 Br, Pb1 shares edges with 2 Tl and 4 Pb, and corners with 6 Tl. Through its 6 Br, Pb2 shares edges with 2 Tl and 4 Pb, and corners with 4 Tl.", "No moments survive from a start with parallel spins.", "The band gap is indirect, from Γ to the zone-boundary point k = (1, 0, 0). The least direct gap lies at Γ. Here k is in the reciprocal axes of the conventional cell."], "on_the_method": {"known_error": "On compounds with a large volume per atom in our tests, it missed measured formation enthalpies by 0.06 eV per atom and volumes by 1.7% on average. Its competing phases and elements may have used any of our builds. Put on one zero, their energies agreed within 0.13 meV per atom in nine of ten, but about one magnetic run in fifty ended in another state."}}, "run_times": {"relaxation_and_ground_state": ["The learned potential PET-MAD, first guess at the structure, which DFT may not use (13 atoms): 10 s on 4 vCPUs (Intel Xeon).", "r²SCAN+rVV10 single point, 2 runs (13 atoms): 9 s (16 k-points) and 26 s (24 k-points, spin-polarised) on 4 vCPUs (Intel Xeon).", "r²SCAN+rVV10 relaxation, 2 runs (13 atoms): 11 s (84 k-points, 2 steps) and 21 s (24 k-points, 8 steps) on 16 vCPUs.", "r²SCAN+rVV10 single point with band energies (13 atoms, 24 k-points, bands at 65 k-points): 10 s on 16 vCPUs (AMD EPYC).", "r²SCAN+rVV10 single point with band energies (13 atoms, 24 k-points, bands at 10 k-points): 11 s on 4 vCPUs (Intel Xeon).", "r²SCAN+rVV10+SOC single point with band energies, 2 runs (13 atoms, 16 k-points): 13 s (bands at 10 k-points) and 48 s (with a search for the band edges over many further k-points) on 16 vCPUs.", "Together these used 31 vCPU-minutes."]}}